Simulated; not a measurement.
{"material": "amorphous Ge₃₈Se₆₂", "family": "infrared chalcogenide glasses", "design": {"base": "Se", "second": "Ge", "second_percent": 38, "third": null, "third_percent": 0, "fourth": null, "fourth_percent": 0}, "nominal_atomic_percent": {"Ge": 38.0, "Se": 62.0}, "method": "A learned potential (a NEP) cooled 6 melts of about 100 atoms (starting temperature 1200 K) at 0.7 K/ps, under 0.3 GPa, and another, PET-MAD, annealed them. r²SCAN+rVV10 then relaxed each glass's atoms and volume at 0 K. The melts were cooled under a load, which was chosen to bring six trial glasses near their measured densities. So fast a quench leaves more disorder than a real glass has, and the composition may really crystallise or unmix. VASP then calculated the cells in r²SCAN+rVV10 at one k-point, without spin. A cell counts as relaxed if no force is over 0.15 eV/Å. A learned potential proposes how the ions follow a strain or a field, and directions in which it slides are pinned. That can leave one cell's modulus a fifth too high. The moduli are Voigt's averages, an upper bound. Neighbours are counted within 0.4 Å of the sum of their covalent radii but not across four-membered rings, and their means are over the atoms. The mean bond length averages each kind of bond's median. The formation energy is from the elements' crystals and molecules, whose runs had their own cutoff and k-meshes, with no correction. The electrons' responses are plain r²SCAN's. The spectrum is of independent electrons on a finer mesh, with the empty bands raised by HSE06's shift. Tauc's line is fitted where α is 100,000 to 400,000 per cm. The index is at 1550 nm, from that spectrum alone. The index leaves out the defects' absorption, below the Tauc gap or under 0.25 eV in r²SCAN. A nearly gapless cell's index can be a fifth from the others'.", "check_against_measurements": {"summary": "Against measurements on chalcogenide films and glasses, this method's mean error, and its root-mean-square error in a change, were: density 3% low and 4% (32 cases, and 1 with no value); Young's modulus 14% low and 20% (32 cases); index 7% high and 11% (18 cases); dielectric constant κ 4% high and 24% (8 cases, and 2 with no value); Tauc gap 22% low and 29% (27 cases). Over amorphous materials of all sorts, they were 1% high and 2% for 50 bond lengths, and 1% high and 13% for 53 coordination numbers. Between like materials the Tauc gap did no better than predicting no change. There were too few cases to judge dielectric constant κ. No formation energy or thermal conductivity was compared.", "properties": {"density": {"bar": "met", "least_change_taken_as_resolved": "10%"}, "Young's modulus": {"bar": "missed, with an error in a change of 20%, against a bar of 13% and 44% for predicting no change", "least_change_taken_as_resolved": "22%"}, "refractive index": {"bar": "missed, with an error in a change of 11%, against a bar of 3.5% and 22% for predicting no change", "least_change_taken_as_resolved": "13%"}, "mean bond length": {"bar": "missed, with an error in a change of 2.7% among films, against a bar of 2% and 22% for predicting no change", "least_change_taken_as_resolved": "4%"}, "mean coordination number": {"bar": "missed, with an error in a change of 13% (15% among films), against a bar of 10% and 69% for predicting no change", "least_change_taken_as_resolved": "17%"}}, "failed": {"Tauc gap, between like materials": "an error in a change of 29%, against a bar of 9% and 24% for predicting no change"}}, "remarks": ["Tauc's line is fitted to the cells' mean r²SCAN spectrum of independent electrons, raised by that much, where α is 100,000 to 400,000 cm⁻¹."], "density_g_per_cm3": {"mean": 4.409, "standard_error": 0.026, "cells": 6}, "youngs_modulus_gpa": {"mean": 21.789, "standard_error": 0.97, "cells": 6}, "refractive_index": {"mean": 2.715, "standard_error": 0.017, "cells": 4}, "static_dielectric_constant": {"mean": 11.619, "standard_error": 0.413, "cells": 4}, "tauc_gap_ev": {"mean": 1.292, "standard_error": 0.037, "cells": 4}, "mean_coordination": {"mean": 2.713, "standard_error": 0.004, "cells": 6}, "mean_bond_length_angstrom": {"mean": 2.398, "standard_error": 0.002, "cells": 6}, "formation_energy_ev_per_atom": {"mean": -0.187, "standard_error": 0.002, "cells": 6}, "reuss_lower_bound_on_youngs_modulus_gpa": 19.883, "neighbours": {"Ge": {"Ge": {"number": 0.167, "median_distance_angstrom": 2.556}, "Se": {"number": 3.482, "median_distance_angstrom": 2.394}}, "Se": {"Ge": {"number": 2.134, "median_distance_angstrom": 2.394}}}, "spectrum": {"note": "Near and below the gap it includes the defect states that so fast a quench leaves.", "photon_energy_ev": [0.3, 0.8, 1.3, 1.8, 2.3, 2.8, 3.3, 3.8, 4.3], "epsilon_2": [0.0, 0.0, 0.138, 0.961, 2.951, 4.67, 5.552, 6.467, 7.502]}, "notes_on_the_results": {"remarks": ["HSE06's highest filled and lowest empty levels at Γ, which may be a defect's, lie 1.58, 1.31, 1.27, 1.59 eV apart in the cells. It puts the six levels on each side of the gap 0.50 eV further apart, on average, than r²SCAN does.", "The cells' own indices are 2.706, 2.715, 2.760, 2.680, and those cells' mean density is 4.398 g/cm³."]}, "run_times": ["melt and quench on a learned NEP in LAMMPS, and an anneal on PET-MAD-S 1.6, 6 runs (100 atoms): 821 to 847 s each on 4 vCPUs (AMD EPYC).", "r²SCAN+rVV10 relaxation in VASP, 6 runs (100 atoms): 348 to 2,432 s each on 16 vCPUs (AMD EPYC, Intel Xeon).", "r²SCAN response to a field in VASP, 4 runs (100 atoms): 1,150 to 2,732 s each on 16 vCPUs (AMD EPYC, Intel Xeon).", "r²SCAN+rVV10 force constants in VASP, 4 runs (100 atoms): 336 to 607 s each on 16 vCPUs (AMD EPYC).", "r²SCAN+rVV10 elastic constants in VASP, 6 runs (100 atoms): 732 to 1,414 s each on 16 vCPUs (AMD EPYC, Intel Xeon).", "HSE06 levels in VASP, 4 runs (100 atoms): 154 to 227 s each on 16 vCPUs (AMD EPYC, Intel Xeon).", "r²SCAN optical spectrum in VASP, 4 runs (100 atoms): 423 to 670 s each on 16 vCPUs (AMD EPYC, Intel Xeon)."]}